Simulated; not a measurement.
{"formula": "Ag2HgO2", "space_group": "P4_32_12", "property": "spin–orbit splittings at the band edges", "method": {"name": "r²SCAN with spin–orbit coupling", "program": "dft", "known_error": "In our tests on 11 semiconductors with no atom heavier than tellurium, r²SCAN's split-off energies were typically 5% under the measured ones (in Carrier and Wei, arXiv:cond-mat/0403409), while its gaps are usually too narrow, and its spin splittings have had only one test against measurement (Sakano et al., arXiv:1205.3005)."}, "notes": ["The bands, and so the gap, were made self-consistent with spin–orbit coupling, with no atom moved.", "The remaining notes are on the crystal's structure and ground state.", "r²SCAN puts Cu's and Ag's filled d levels too high, so such a compound's gap is typically 0.8 to 1.5 eV too narrow, and can close."], "structure": {"cell": {"a": 6.222, "c": 8.371}, "sites": [["Ag", "8b", 0.0015, 0.2456, 0.1221], ["Hg", "4a", 0.7888, 0.7888, 0], ["O", "8b", 0.1233, 0.2519, 0.7334]], "relaxed_in": "r²SCAN", "starting_structure": "a measured one from the Crystallography Open Database"}, "values": {"r²SCAN_gap_without_the_coupling_eV": 0.69, "r²SCAN_gap_with_the_coupling_eV": 0.68, "valence_top_at": "Γ", "conduction_bottom_at": "Γ", "valence_spin_splitting_meV": 0, "valence_spin_splitting_coefficient_α_eV_Å": "under 0.05", "conduction_spin_splitting_meV": 0, "conduction_spin_splitting_coefficient_α_eV_Å": "under 0.05"}, "ground_state": {"method": "r²SCAN", "program": "dft", "energy_above_hull_meV_per_atom": 0, "magnetic_order": "none"}, "notes_on_the_results": {"notes": ["Without the coupling, the valence edge at Γ has three levels within 230 meV. With it, the second pair of levels there lies 222 meV lower than the first, and the third 317 meV lower. The closest fit to one threefold level has a split-off energy of 167 meV, with the reverse of the coupling's sign in p orbitals. That doesn't count as a value, since unrelated levels can fit an energy so far under their spread by chance.", "Without the coupling, the conduction edge isn't a threefold level that lies clear of the other bands, so it gets no split-off energy.", "Spins at the valence edge: the band's two branches lie within 1 meV of each other. Near Γ they have no splitting that is linear in k, or one with a coefficient under 0.05 eV Å. The fit gives about 0.023, which is too small to be resolved here.", "Spins at the conduction edge: the band's two branches lie within 1 meV of each other. Near Γ they have no splitting that is linear in k, or one with a coefficient under 0.05 eV Å. The fit gives about 0.015, which is too small to be resolved here."]}, "run_times": {"this_property": ["r²SCAN+SOC single point with band energies (20 atoms, 54 k-points, with a search for the band edges over many further k-points): 1.8 min on 16 vCPUs (AMD EPYC)."]}}